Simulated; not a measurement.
{"series": "Ir(cyclo[CCHCHCHCH])(cod)* → Ir(cod)* + cyclo[CCHCHCHCH]* (cod is 1,5-cyclooctadiene, C8H12), on the clean faces of conductors", "what_changes": "the face", "about": "These values are gathered from the members' own records, and the series may have further members that aren't given here. A pair of members is compared in the methods that have both. The methods disagree on it if two put it in opposite orders, each by more than any stated margin, and it's otherwise too close to tell if one is within that margin. Signs are counted likewise. A percentage is null where the mean size is within the margin. Agreement between methods doesn't show that they're right.", "quantities": [{"quantity": "the reaction's energy, in eV", "methods_and_checks": ["Plane-wave PAW DFT. rev-vdW-DF2 made the structures and vibrations, from starts that learned potentials proposed, and r²SCAN+rVV10, optB88-vdW and RPBE are single points on those structures. optB88-vdW is close kin to rev-vdW-DF2, so their agreement shows little, and RPBE has no dispersion, so it binds large fragments too weakly. A star marks what is adsorbed. Each fragment is alone in its cell on a clean face, where a film that grows is crowded and rough. Energies are electronic, with no zero-point energy unless they say so. Against 9 binding energies of H, O and small molecules on Ru, Rh and Ir, derived from measurements, the mean absolute error was 0.33 eV (29% of the mean size) in rev-vdW-DF2, 0.49 (43%) in r²SCAN+rVV10, 0.33 (29%) in optB88-vdW and 0.29 (25%) in RPBE. In rev-vdW-DF2, all of them were too strong. RPBE's error is mostly that of NH₃ and two alkanes, which it binds too weakly or not at all. In rev-vdW-DF2, 7 differences between them of over 0.2 eV (0.61 on average) were 25% off, and 100% had the right sign. So rev-vdW-DF2 missed our pass mark (0.2 eV and 25%, with differences under 50% off and 85% right in sign). Trends between faces are barely tested. No measured case had a halogen, a precursor or a large ligand, or was on Mo or a compound. In all 26 whole reactions that were checked against tabulated enthalpies (of metal halides, carbonyls and RuO₄), all four methods put the way from the gaseous precursor to the film too far uphill, by a mean 1.6 to 1.9 eV a molecule (47% to 57% of the mean size). Their spread doesn't show this error, and how it's shared among the steps is unknown."], "members": [{"member": "Ir(100)", "note": "Ir(cyclo[CCHCHCHCH])(cod)* has a ring that lies on the slab, and holds its Ir by only one carbon, so it's well on the way to splitting.", "rev-vdW-DF2": 0.29, "r²SCAN+rVV10": 0.32, "optB88-vdW": 0.23, "RPBE": 0.0}, {"member": "Ir(111)", "note": "Ir(cyclo[CCHCHCHCH])(cod)* has a ring that lies on the slab, and holds its Ir by only one carbon, so it's well on the way to splitting.", "rev-vdW-DF2": 0.53, "r²SCAN+rVV10": 0.52, "optB88-vdW": 0.52, "RPBE": 0.31}, {"member": "Ir(211)", "note": "Ir(cyclo[CCHCHCHCH])(cod)* has a ring that lies on the slab, and holds its Ir by only one carbon, so it's well on the way to splitting.", "rev-vdW-DF2": -0.31, "r²SCAN+rVV10": -0.49, "optB88-vdW": -0.25, "RPBE": -0.21}], "agreement": {"margin": 0.05, "all methods but RPBE": {"on_each_member's_sign": {"agree": 3, "disagree": 0}, "on_each_pair's_order": {"agree": 3, "disagree": 0}}, "all methods": {"on_each_member's_sign": {"agree": 2, "disagree": 0, "too_close_to_tell": 1}, "on_each_pair's_order": {"agree": 3, "disagree": 0}}, "r²SCAN+rVV10 against rev-vdW-DF2": {"on_each_member's_sign": {"agree": 3, "disagree": 0}, "on_each_pair's_order": {"agree": 3, "disagree": 0}, "mean_difference": -0.0533, "mean_absolute_difference_as_percent_of_the_mean_size": 19.5, "mean_absolute_difference_in_changes_between_members_as_percent_of_their_mean_size": 25.0}, "optB88-vdW against rev-vdW-DF2": {"on_each_member's_sign": {"agree": 3, "disagree": 0}, "on_each_pair's_order": {"agree": 3, "disagree": 0}, "mean_difference": -0.00333, "mean_absolute_difference_as_percent_of_the_mean_size": 11.5, "mean_absolute_difference_in_changes_between_members_as_percent_of_their_mean_size": 14.3}, "RPBE against rev-vdW-DF2": {"on_each_member's_sign": {"agree": 2, "disagree": 0, "too_close_to_tell": 1}, "on_each_pair's_order": {"agree": 3, "disagree": 0}, "mean_difference": -0.137, "mean_absolute_difference_as_percent_of_the_mean_size": 54.0, "mean_absolute_difference_in_changes_between_members_as_percent_of_their_mean_size": 46.4}}}, {"quantity": "the barrier, as the rise from the reactants to the highest of them, the top and the products, in eV", "methods_and_checks": ["Plane-wave PAW DFT. rev-vdW-DF2 made the structures and vibrations, from starts that learned potentials proposed, and r²SCAN+rVV10, optB88-vdW and RPBE are single points on those structures. optB88-vdW is close kin to rev-vdW-DF2, so their agreement shows little, and RPBE has no dispersion, so it binds large fragments too weakly. A star marks what is adsorbed. Each fragment is alone in its cell on a clean face, where a film that grows is crowded and rough. Energies are electronic, with no zero-point energy unless they say so. Against 15 barriers of small molecules on Ru, Rh, Ir and NiAl, derived from measurements (three are those of functionals that match molecular beams, one of them RPBE), the mean absolute error was 0.41 eV (46% of the mean size) in rev-vdW-DF2, 0.50 (55%) in r²SCAN+rVV10, 0.35 (39%) in optB88-vdW and 0.16 (18%) in RPBE. On average rev-vdW-DF2 put the 7 from the gas 0.56 eV (77%) too low, the 5 splittings on the surface 0.29 eV (31%) too low and the 3 recombinations 0.28 eV (22%) too high. In rev-vdW-DF2, 29 differences between them of over 0.2 eV (0.87 on average) were 58% off, and 86% had the right sign. So rev-vdW-DF2 missed our pass mark (0.2 eV and 25%, with differences under 50% off and 85% right in sign). RPBE met it. Trends between faces are barely tested. No measured case had a halogen, a precursor or a large ligand, or was on Mo or a silicide. In all 26 whole reactions that were checked against tabulated enthalpies (of metal halides, carbonyls and RuO₄), all four methods put the way from the gaseous precursor to the film too far uphill, by a mean 1.6 to 1.9 eV a molecule (47% to 57% of the mean size). Their spread doesn't show this error, and how it's shared among the steps is unknown."], "members": [{"member": "Ir(100)", "note": "On the lowest proposed path DFT couldn't converge this step's saddle, so the barrier is only an estimate, which may be too high or too low. Ir(cyclo[CCHCHCHCH])(cod)* has a ring that lies on the slab, and holds its Ir by only one carbon, so it's well on the way to splitting.", "rev-vdW-DF2": 0.34, "r²SCAN+rVV10": 0.39, "optB88-vdW": 0.31, "RPBE": 0.28}, {"member": "Ir(111)", "note": "Ir(cyclo[CCHCHCHCH])(cod)* has a ring that lies on the slab, and holds its Ir by only one carbon, so it's well on the way to splitting. On a rigid slab the saddle has no imaginary mode, so its lowest one is left out of the rates.", "rev-vdW-DF2": 0.65, "r²SCAN+rVV10": 0.68, "optB88-vdW": 0.54, "RPBE": 0.46}, {"member": "Ir(211)", "note": "On the lowest proposed path DFT found no saddle, and its products relaxed straight back to the reactants. The path may rise further, so the barrier is a lower bound for it. Ir(cyclo[CCHCHCHCH])(cod)* has a ring that lies on the slab, and holds its Ir by only one carbon, so it's well on the way to splitting.", "rev-vdW-DF2": 0.55, "r²SCAN+rVV10": 0.48, "optB88-vdW": 0.6, "RPBE": 0.5}], "agreement": {"margin": 0.05, "all methods but RPBE": {"on_each_member's_sign": {"agree": 3, "disagree": 0}, "on_each_pair's_order": {"agree": 2, "disagree": 1}}, "all methods": {"on_each_member's_sign": {"agree": 3, "disagree": 0}, "on_each_pair's_order": {"agree": 2, "disagree": 1}}, "r²SCAN+rVV10 against rev-vdW-DF2": {"on_each_member's_sign": {"agree": 3, "disagree": 0}, "on_each_pair's_order": {"agree": 3, "disagree": 0}, "mean_difference": 0.00333, "mean_absolute_difference_as_percent_of_the_mean_size": 9.7, "mean_absolute_difference_in_changes_between_members_as_percent_of_their_mean_size": 38.7}, "optB88-vdW against rev-vdW-DF2": {"on_each_member's_sign": {"agree": 3, "disagree": 0}, "on_each_pair's_order": {"agree": 2, "disagree": 1}, "mean_difference": -0.03, "mean_absolute_difference_as_percent_of_the_mean_size": 12.3, "mean_absolute_difference_in_changes_between_members_as_percent_of_their_mean_size": 51.6}, "RPBE against rev-vdW-DF2": {"on_each_member's_sign": {"agree": 3, "disagree": 0}, "on_each_pair's_order": {"agree": 2, "disagree": 0, "too_close_to_tell": 1}, "mean_difference": -0.1, "mean_absolute_difference_as_percent_of_the_mean_size": 19.5, "mean_absolute_difference_in_changes_between_members_as_percent_of_their_mean_size": 45.2}}}]}